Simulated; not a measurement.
{"formula": "Sc12NiIn3", "space_group": "P4/mmm", "property": "a calculation that gave no result", "of": {"calculation": "magnetocrystalline anisotropy", "settings": {"functional": "r2SCAN", "self-consistent": false}}, "method": {"name": "magnetocrystalline anisotropy, for the crystal as relaxed in r²SCAN", "program": "dft"}, "notes": ["The remaining notes are on the crystal's structure and ground state.", "r²SCAN can give a metal moments that are too large, or that the real one lacks, and can choose the wrong order."], "caution": "The crystal's structure or ground state is in some doubt; see the notes after the results.", "structure": {"cell": {"a": 4.518, "c": 17.436}, "sites": [["Sc", "1a", 0, 0, 0], ["Sc", "1b", 0, 0, 0.5], ["Sc", "2g", 0, 0, 0.2396], ["Sc", "4i", 0, 0.5, 0.1084], ["Sc", "4i", 0, 0.5, 0.3701], ["Ni", "1c", 0.5, 0.5, 0], ["In", "1d", 0.5, 0.5, 0.5], ["In", "2h", 0.5, 0.5, 0.2404]], "relaxed_in": "r²SCAN", "starting_structure": "a calculated one from the Alexandria database"}, "ground_state": {"method": "r²SCAN", "program": "dft", "energy_above_hull_meV_per_atom": 85, "magnetic_order": "ferromagnetic", "kind_of_order_is_decided_in_this_method": false}, "notes_on_the_results": {"notes": ["The anisotropy is not settled, since the spins' response to spin–orbit coupling could not be solved.", "The remaining notes are on the crystal's structure and ground state.", "The magnetic order is undecided, since the lowest states are too close to rank with confidence."]}, "run_times": {"this_calculation": ["r²SCAN single point with force-theorem magnetic anisotropy, stopped by an error (16 atoms, 128 k-points, spin-polarised): 1.7 min on 16 vCPUs (Intel Xeon)."]}}